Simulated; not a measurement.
{"reaction": "SiF3(OAc) → SiF3 + OAc", "what": "Loss of OAc from (acetato)trifluorosilane as a radical, in the gas", "ligands": {"OAc": "acetato"}, "about": "Each species is calculated as one uncharged molecule in vacuum, in its lowest form found, whatever its form in a real solid, liquid or vapour. Molecules are chosen to fill series, and some have never been made.", "series": ["Loss of X from SiF3X as a radical, in the gas", "Loss of OAc from Si(OAc)Z3 as a radical, in the gas"], "method": {"program": "The DFT code, in Gaussian basis sets, with all electrons and scalar relativity (X2C).", "structures": "Shapes, conformers and spins were searched with the learned potential OrbMol-v2. The lowest few of each spin were then relaxed in PBE0-D3(BJ), which also gave the harmonic vibrations. That used x2c-TZVPPall on C and H, and the energies' basis on other atoms.", "energies": "Single points on those structures, each with a search for lower electronic states, in x2c-TZVPPall (quadruple zeta from K on) with added diffuse functions, and with no counterpoise correction. Open shells are unrestricted, and so is a singlet where that lowers it. Each species has the spin that is lowest in ωB97M-V, which is the main method. ωB97M(2) is a double hybrid.", "CCSD(T)": "On restricted Hartree–Fock orbitals, in x2c-TZVPPall, plus MP2's change on going to x2c-QZVPPall with added diffuse functions. Hf to Hg instead have cc-pwCVTZ-PP and cc-pwCVQZ-PP, with core potentials. The valence is correlated, with any shells just under it, and the rest is frozen. It isn't extrapolated to a complete basis. Where CCSD(T)'s reference wasn't Hartree–Fock's lowest determinant, both runs of MP2 kept that reference, by maximum overlap. ", "thermal_terms": "An ideal gas at 1 bar, of rigid rotors with PBE0-D3(BJ)'s unscaled harmonic vibrations. The entropy of modes under about 100 cm⁻¹ is damped by Grimme's formula. Only one conformer counts, so entropies and free energies of floppy molecules are rough. All the methods share these terms, and the spin–orbit shift.", "charges_and_bond_orders": "Intrinsic charges and spin populations come from the DFT code's own form of intrinsic atomic orbitals, and bond orders are Wiberg–Mayer indices in similar orbitals.", "spin_orbit_coupling": "Only degenerate radicals' first-order lowering is counted, from their PBE0 orbitals, or for a free atom from the DFT code's built-in PBE atom."}, "check_against_measurements": "This reaction counts as unchecked, as the check had too few cases like it. On 36 measured main-group bond enthalpies (nearly all to H, halogens or alkyls, and none of them to Ga or In), ωB97M-V is off by a mean of 10 kJ/mol (3.1%), and passes the marks that were set beforehand.", "check_of_the_search": "Of 139 random reactions that were searched again, with 2.5 times the effort and other random starts, 0 of 263 species and 2 of 32 saddles came out over 4 kJ/mol lower. The largest fall in a barrier was 41 kJ/mol (13%). The reaction enthalpies moved by a mean of 0.1 kJ/mol (0.04%). That leaves out 1 whose repeat hadn't ended.", "doubts": ["Some of these results are doubtful; see the notes after them."], "products_less_reactants": {"enthalpy_at_298_K_kJ_per_mol": {"ωB97M-V": 533.5, "PBE0-D3(BJ)": 492.7, "r²SCAN-D4": 476.8, "ωB97M(2)": 523.4, "CCSD(T)": 531.3}, "agreement": "The 5 values agree on its sign. They span 57 kJ/mol, or 11% of ωB97M-V's.", "its_parts_kJ_per_mol": {"ωB97M-V electronic energy": 546.7, "spin–orbit shift": 0.0, "PBE0-D3(BJ) zero-point energy": -15.2, "heating to 298 K": 2.0}, "PBE0-D3(BJ)_entropy_at_298_K_J_per_mol_K": 181, "ωB97M-V_Gibbs_energy_at_1_bar_kJ_per_mol": {"298 K": 479, "500 K": 442, "700 K": 404}, "D3(BJ)_dispersion's_part_of_PBE0's_value_kJ_per_mol": 7.2}, "the_broken_bond_in_PBE0-D3(BJ)": {"ligand": "OAc", "binds": "by 1 of its 2 possible donor atoms", "distances_Å": {"Si–O": [1.638, 2.832]}, "sum_of_those_bonds'_orders": 0.76, "relaxed_force_constant_N_per_m": 435, "ligand's_intrinsic_charge_e": -0.46, "ligand's_Bader_charge_e": -0.81, "electronic_energy_to_part_the_unrelaxed_fragments_kJ_per_mol": 525, "their_relaxation_afterwards_kJ_per_mol": {"the rest": -2, "the ligand": -18}}, "ceilings_on_the_rate": {"method": "A rough ceiling, as no path was searched: the equilibrium constant, times the rate at which the two products would rejoin if every collision of hard spheres 5 Å across did so, and at most kT/h. A barrier to rejoining, a change of spin or the need to line up makes the real rate lower, perhaps by powers of ten. It's the forward rate alone, in the high-pressure limit, so a small molecule at a reactor's pressure can be far slower, and a surface far faster. The rates aren't checked against measurements, and an error of 10 kJ/mol changes one 8-fold at 300 °C. The methods share their entropies, whose error can be tenfold too, and isn't in the spread.", "200 °C": {"log10_of_the_rate_per_s": {"ωB97M-V": -39.5, "PBE0-D3(BJ)": -35.0, "r²SCAN-D4": -33.2, "ωB97M(2)": -38.4, "CCSD(T)": -39.2}, "spread_across_methods_in_powers_of_ten": 6.3, "in_ωB97M-V": {"set_by": "the products' parting", "ΔH_kJ_per_mol": 532, "log10_of_the_prefactor_of_exp(−ΔH/RT)_per_s": 19.3}}, "300 °C": {"log10_of_the_rate_per_s": {"ωB97M-V": -29.2, "PBE0-D3(BJ)": -25.5, "r²SCAN-D4": -24.1, "ωB97M(2)": -28.3, "CCSD(T)": -29.0}, "spread_across_methods_in_powers_of_ten": 5.2, "in_ωB97M-V": {"set_by": "the products' parting", "ΔH_kJ_per_mol": 531, "log10_of_the_prefactor_of_exp(−ΔH/RT)_per_s": 19.2}}, "400 °C": {"log10_of_the_rate_per_s": {"ωB97M-V": -22.0, "PBE0-D3(BJ)": -18.9, "r²SCAN-D4": -17.6, "ωB97M(2)": -21.2, "CCSD(T)": -21.9}, "spread_across_methods_in_powers_of_ten": 4.4, "in_ωB97M-V": {"set_by": "the products' parting", "ΔH_kJ_per_mol": 530, "log10_of_the_prefactor_of_exp(−ΔH/RT)_per_s": 19.1}}}, "species": [{"species": "SiF3(OAc)", "name": "(acetato)trifluorosilane", "formula": "C2H3F3O2Si", "spin": "singlet", "starts_relaxed": {"by the learned potential": 32, "by DFT, until clearly higher": 2}, "in_PBE0-D3(BJ)": {"bonds_to_the_centre": [{"ligand": "F", "count": 3, "distances_Å": {"Si–F": 1.563}, "bond_order": 0.7, "relaxed_force_constant_N_per_m": 617, "ligand's_intrinsic_charge_e": -0.54}, {"ligand": "OAc", "count": 1, "binds": "by 1 of its 2 possible donor atoms", "distances_Å": {"Si–O": [1.638, 2.832]}, "sum_of_those_bonds'_orders": 0.76, "relaxed_force_constant_N_per_m": 435, "ligand's_intrinsic_charge_e": -0.46}], "angles_degrees": {"F–Si–F": [108, 110], "F–Si–O": [105, 112]}, "centre's_charge_e": {"intrinsic": 2.09, "Bader": 3.33}, "dipole_moment_D": 3.13, "highest_filled_level_eV": -8.88, "orbital_gap_eV": 8.19, "zero_point_energy_kJ_per_mol": 162.4, "entropy_at_298_K_J_per_mol_K": 387, "strongest_harmonic_infrared_bands_[cm⁻¹,km/mol]": [[1008, 205], [1021, 202], [1040, 241], [1260, 350], [1850, 271]], "atoms_Å": "Si 0.000 0.000 0.000; F -0.106 -1.454 -0.565; F -1.419 0.653 0.078; F 0.877 0.846 -0.984; O -0.742 -1.208 2.451; C 0.281 -0.594 2.520; C 1.143 -0.425 3.723; O 0.791 0.054 1.433; H 0.705 -0.952 4.566; H 2.142 -0.809 3.512; H 1.247 0.636 3.951"}}, {"species": "SiF3", "name": "silicon trifluoride", "formula": "F3Si", "spin": "doublet", "⟨S²⟩_in_ωB97M-V": 0.751, "starts_relaxed": {"by the learned potential": 16, "by DFT, until clearly higher": 3}, "in_PBE0-D3(BJ)": {"bonds_to_the_centre": [{"ligand": "F", "count": 3, "distances_Å": {"Si–F": 1.581}, "bond_order": 0.73, "relaxed_force_constant_N_per_m": 555, "ligand's_intrinsic_charge_e": -0.54}], "angles_degrees": {"F–Si–F": [108]}, "centre's_charge_e": {"intrinsic": 1.63, "Bader": 2.55}, "centre's_intrinsic_spin_population": 0.83, "dipole_moment_D": 1.11, "highest_filled_level_eV": -7.92, "orbital_gap_eV": 4.48, "zero_point_energy_kJ_per_mol": 22.1, "entropy_at_298_K_J_per_mol_K": 283, "strongest_harmonic_infrared_bands_[cm⁻¹,km/mol]": [[282, 20], [399, 58], [826, 75], [954, 371]], "atoms_Å": "Si 0.000 0.000 0.000; F -1.015 0.765 0.940; F -0.079 0.652 -1.438; F 1.459 0.234 0.562"}}, {"species": "OAc", "name": "the neutral radical of the acetato ligand", "formula": "C2H3O2", "smiles": "CC([O])=O", "spin": "doublet", "⟨S²⟩_in_ωB97M-V": 0.757}], "notes_on_the_results": {"doubts": ["The DFT code warned of OAc in CCSD(T) (other roots, reference not lowest), so that method's value is less sure."]}, "run_times": ["search over shapes, conformers and spins, with the learned potential OrbMol-v2, 3 runs (4 to 11 atoms): 19 to 43 s each on 4 vCPUs (AMD EPYC).", "PBE0-D3(BJ) relaxations and vibrations, in the DFT code, 3 runs (4 to 11 atoms): 34 to 130 s each on 4 vCPUs (AMD EPYC).", "single points in four functionals, with PBE0's charges and bond orders, in the DFT code, 3 runs (4 to 11 atoms): 13 to 92 s each on 4 vCPUs (AMD EPYC).", "CCSD(T) in a triple-zeta basis, and MP2 in a quadruple-zeta one, in the DFT code (11 atoms): 80 s on 16 vCPUs (AMD EPYC).", "CCSD(T) in a triple-zeta basis, and MP2 in a quadruple-zeta one, in the DFT code (4 atoms): 16 s on 4 vCPUs (AMD EPYC).", "CCSD(T) in a triple-zeta basis, and MP2 in a quadruple-zeta one, in the DFT code, 2 runs (7 atoms): 58 to 77 s each on 8 vCPUs (AMD EPYC, Intel Xeon).", "PBE0-D3(BJ) single points of the two unrelaxed fragments, in the DFT code (7 atoms): 7 s on 4 vCPUs (AMD EPYC)."]}